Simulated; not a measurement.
{"molecule": "Hf(OiPr)", "what": "The cross section and rate for the ionisation of isopropoxohafnium by electrons, with its polarisability, in the gas", "formula": "C3H7HfO", "ligands": {"OiPr": "isopropoxo"}, "about": "Each species is calculated as one molecule in vacuum, in its lowest form found. Molecules are chosen to fill series, and some have never been made.", "series": ["The ions of M(OiPr), in the gas", "The ions of HfX, in the gas", "The ions of HfClₙ(OiPr), in the gas", "The ions of Hf(NMe2)ₙ(OiPr), in the gas", "The ions of Hf(OiPr)ₙ, in the gas"], "method": {"structure": "The lowest form found of the neutral, a doublet, from starts that the learned potential OrbMol-v2 proposed. It was relaxed in ωB97X-D3(BJ), in PySCF.", "cross_section": "The binary-encounter-Bethe (BEB) model of Kim and Rudd (Phys. Rev. A 50, 3954), a formula with no fitted constant, on the binding and kinetic energies of Hartree–Fock orbitals from PySCF 2.15.1. Those are in def2-TZVP. The level with the largest share (78%) of the orbital that ωB97X-D3(BJ)'s ion lacks is moved to ωB97M-V's vertical ionisation energy, as is any that lies above that, and the others keep Hartree–Fock's energies, which are often too deep. The rates depend strongly on those levels, so they're rougher than the peak. It's the total over all the ions that a collision gives, but leaves out excitation followed by autoionisation. Orbitals of like energies are listed together. Atoms beyond Ne have that basis uncontracted, and SBKJC core potentials, after Huo and Kim (Chem. Phys. Lett. 319, 576). Ionisation from those cores is left out.", "on_G₀W₀'s_levels": "The same sum, on ωB97X-D3(BJ)'s orbitals in that basis, with their binding energies from PySCF's G₀W₀ (density-fitted, by analytic continuation), and with no level moved. Each estimates a band of the photoelectron spectrum, without spin–orbit coupling, though beyond about 20 eV a real band often breaks up into satellites. Levels that DFT puts deeper than 40 eV only keep DFT's energies, and are marked so. A level's make-up is Löwdin's, in the free atoms' orbitals. Each spin has levels of its own, which only roughly stand for the ion's multiplets.", "dipole_and_polarisability": "ωB97M-V without its VV10 term, in PySCF, with all electrons in x2c-TZVPPall and diffuse functions. The polarisability is the electronic part alone, from the dipole in small static fields."}, "checks_against_measurements": ["On 1 measured peak cross section of a transition metal's compound, BEB on Hartree–Fock's levels is off by 0.30 Å² (2.0%), but that is too few to judge. BEB on G₀W₀'s levels is off by 9.7%.", "The rates, and the cross sections away from the peak, aren't checked.", "On 23 measured first photoelectron bands of transition metals' compounds (mostly closed shells), G₀W₀ is off by a mean of 0.25 eV (2.6%) and at most 0.7 eV, which passes the limit of 5% that was set beforehand. Their deeper levels aren't checked.", "On 16 measured polarisabilities (of hydrides, halides, three metallocenes and OsO4), ωB97M-V is off by a mean of 0.31 Å³ (3.6%), which passes the limit of 6% that was set beforehand, as do its trends. It had no case like this one, so this counts as unchecked."], "doubts": ["Some of these results are doubtful; see the notes after them."], "vertical_ionisation_energy_eV": {"ωB97M-V": 6.14, "PBE0-D3(BJ)": 6.14, "r²SCAN-D4": 6.1, "B2GP-PLYP-D3(BJ)": 6.1, "CCSD(T)": 6.16}, "Hartree–Fock_orbitals_[binding_eV,kinetic_eV,electrons]": [[6.1, 9.7, 1, "moved to the ionisation energy"], [7.1, 13.9, 1], [7.5, 33.4, 1, "moved to the ionisation energy"], [12.1, 47.3, 4], [14.0, 34.5, 2], [14.3, 36.5, 2], [14.8, 27.4, 2], [14.9, 38.2, 2], [16.5, 36.5, 2], [17.0, 35.4, 2], [18.1, 36.0, 2], [21.8, 41.5, 2], [25.6, 35.3, 2], [28.2, 42.0, 2], [35.7, 69.3, 2], [43.3, 44.2, 2], [45.2, 43.4, 4], [81.1, 33.1, 2], [305.9, 435.9, 6], [559.0, 794.4, 2]], "BEB_cross_section_Å²": {"8 eV": 1.38, "10 eV": 2.91, "12 eV": 4.08, "15 eV": 5.77, "20 eV": 8.79, "30 eV": 12.7, "50 eV": 15.4, "70 eV": 15.7, "100 eV": 14.9, "200 eV": 11.6, "500 eV": 6.73, "1000 eV": 4.07}, "its_peak": {"eV": 64, "Å²": 15.7}, "BEB_rate_coefficient_for_Maxwellian_electrons_m³_per_s": {"kT = 2 eV": {"value": 3.2e-15, "with_the_methods'_highest_and_lowest_ionisation_energies": [3.1e-15, 3.2e-15]}, "kT = 3 eV": {"value": 1.2e-14, "with_the_methods'_highest_and_lowest_ionisation_energies": [1.2e-14, 1.3e-14]}, "kT = 5 eV": {"value": 4.5e-14, "with_the_methods'_highest_and_lowest_ionisation_energies": [4.5e-14, 4.5e-14]}, "kT = 10 eV": {"value": 1.5e-13, "with_the_methods'_highest_and_lowest_ionisation_energies": [1.5e-13, 1.5e-13]}}, "on_G₀W₀'s_levels": {"G₀W₀_levels_[binding_eV,kinetic_eV,electrons,make-up]": [[5.8, 33.2, 1, "96% Hf 5d"], [6.4, 11.6, 1, "88% Hf 6s"], [7.0, 13.2, 1, "85% Hf 6s"], [10.9, 50.7, 4, "51% O 2p, 26% C 2p"], [13.2, 35.5, 4, "47% C 2p, 32% H 1s"], [13.9, 38.5, 2, "46% C 2p, 26% H 1s"], [14.1, 28.0, 2, "59% C 2p, 37% H 1s"], [15.1, 35.2, 2, "57% C 2p, 21% O 2p"], [15.7, 35.0, 2, "58% C 2p"], [16.6, 36.6, 2, "47% C 2p, 26% O 2p"], [19.6, 42.9, 2, "26% H 1s, 26% C 2s"], [22.7, 36.2, 2, "48% C 2s, 32% H 1s"], [24.6, 43.8, 2, "50% C 2s, 22% H 1s"], [30.3, 69.3, 2, "59% O 2s"], [39.8, 43.9, 2, "100% Hf 5p"], [41.0, 43.3, 4, "97% Hf 5p", "DFT's"], [72.9, 33.6, 2, "99% Hf 5s", "DFT's"], [279.9, 435.5, 6, "99% C 1s", "DFT's"], [522.9, 793.8, 2, "100% O 1s", "DFT's"]], "BEB_cross_section_Å²": {"8 eV": 1.32, "10 eV": 2.82, "12 eV": 4.14, "15 eV": 6.17, "20 eV": 9.66, "30 eV": 14.0, "50 eV": 17.0, "70 eV": 17.2, "100 eV": 16.4, "200 eV": 12.7, "500 eV": 7.33, "1000 eV": 4.42}, "its_peak": {"eV": 64, "Å²": 17.3}, "BEB_rate_coefficient_for_Maxwellian_electrons_m³_per_s": {"kT = 2 eV": 3.1e-15, "kT = 3 eV": 1.3e-14, "kT = 5 eV": 4.7e-14, "kT = 10 eV": 1.6e-13}, "agreement": "Its first level, at 5.84 eV, is 3% below ωB97M-V's vertical ionisation energy without its spin–orbit shift. Its peak is 10% above that on Hartree–Fock's levels, and its rate at kT = 3 eV is 2% above theirs."}, "in_ωB97M-V": {"dipole_moment_D": 1.26, "mean_polarisability_Å³": 19.8}, "atoms_in_ωB97X-D3(BJ)_Å": "Hf 0.000 0.000 0.000; C 0.236 2.971 -2.716; C -0.391 2.979 -1.330; C 0.249 4.005 -0.407; O -0.270 1.692 -0.755; H 1.304 2.750 -2.642; H -0.234 2.211 -3.343; H 0.113 3.945 -3.196; H -1.463 3.191 -1.419; H -0.212 3.968 0.582; H 0.126 5.012 -0.813; H 1.317 3.798 -0.301", "notes_on_the_results": {"doubts": ["In ωB97M-V, Hf(OiPr)⁺ at the neutral's structure is a mixture of spins (⟨S²⟩ is 0.16, against 0.00 for a pure singlet), and no energy is corrected for that."]}, "run_times": ["ωB97X-D3(BJ) relaxations of a neutral species, with its vibrations, and its single points in four functionals and with spin–orbit coupling, and its ions at that structure, its Hartree–Fock orbitals and its dipole in small fields, in PySCF (12 atoms): 1,536 s on 8 vCPUs (AMD EPYC).", "ωB97X-D3(BJ) single points of a neutral and its cation, with the neutral's Hartree–Fock orbitals and G0W0 levels, in PySCF (12 atoms): 141 s on 4 vCPUs (AMD EPYC)."]}